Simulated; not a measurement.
{"formula": "RbMn3FeO8", "space_group": "Cm", "property": "effective masses", "method": {"name": "r²SCAN+U without spin–orbit coupling or phonons, as the bare bands' conductivity masses, averaged over each edge's carriers at 300 K", "program": "The DFT code and BoltzTraP2 26.3.1"}, "notes": ["A carrier's mass is the harmonic mean over directions.", "The distance to the next band is the least at one k-point, among the states within 0.1 eV of the edge.", "The moments are held in their order, which a real crystal may have lost at 300 K. Another order, even of nearly the same energy, can halve or double a heavy mass.", "Values are capped at 50 mₑ. A heavier mass is only rough, and the interpolation's noise can make it far too light.", "These masses can depend strongly on the U, and with the same U two codes differed by a quarter in one of our tests. Real carriers in such a crystal may hop as small polarons, which are left out.", "The remaining notes are on the crystal's structure and ground state.", "In our tests on oxides, the gap in r²SCAN with a U missed measured ones by 0.5 eV on average, and was about as often too wide as too narrow.", "r²SCAN+U can choose the wrong magnetic order, or give one to a crystal that really has none."], "caution": "Some of these results are doubtful; see the notes after them.", "values": {"electron_mass_mₑ": 6.0, "electron_masses_by_direction_mₑ": {"along b": 2.9, "along a": 6.3, "normal to the ab plane": "over 50"}, "electron_density_of_states_mass_mₑ": 7.7, "effective_density_of_conduction_states_at_300_K_per_cm3": 5.4e+20, "distance_to_the_next_conduction_band_of_its_spin_eV": 0.02, "hole_mass_mₑ": 6.8, "hole_masses_by_direction_mₑ": {"along b": 2.3, "at 18° from a": "over 50", "at 18° from the normal to the ab plane": "over 50"}, "hole_density_of_states_mass_mₑ": 8.6, "effective_density_of_valence_states_at_300_K_per_cm3": 6.3e+20, "distance_to_the_next_valence_band_of_its_spin_eV": 0.17}, "structure": {"cell": {"a": 13.908, "b": 2.924, "c": 9.908, "beta": 134.79}, "sites": [["Rb", "2a", 0, 0, 0], ["Mn", "2a", 0.1512, 0, 0.8131], ["Mn", "2a", 0.3341, 0, 0.4823], ["Mn", "2a", 0.6691, 0, 0.5172], ["Fe", "2a", 0.8487, 0, 0.185], ["O", "2a", 0.0494, 0, 0.3821], ["O", "2a", 0.299, 0, 0.6429], ["O", "2a", 0.3243, 0, 0.2902], ["O", "2a", 0.3366, 0, 0.0323], ["O", "2a", 0.6425, 0, 0.9278], ["O", "2a", 0.6631, 0, 0.7003], ["O", "2a", 0.7042, 0, 0.3624], ["O", "2a", 0.9546, 0, 0.6126]], "relaxed_in": "r²SCAN+U (U = 1.7 eV on Mn and 2.5 eV on Fe)", "starting_structure": "a guess, made by putting other elements into another crystal's structure, and relaxing or resizing it with learned potentials"}, "ground_state": {"method": "r²SCAN+U", "program": "dft", "energy_above_hull_meV_per_atom": 0, "magnetic_order": "antiferromagnetic"}, "notes_on_the_results": {"notes": ["Electrons: 2.93 mₑ along b, 6.35 along a and 370 normal to the ab plane, with a harmonic mean of 5.98. Their density-of-states mass, with all bands and valleys, is 7.73 mₑ. At the edge's own wavevector, the next band of its spin lies 0.15 eV higher. Among the states within 0.1 eV of the edge, that vertical distance falls to about 0.02 eV.", "Holes: 2.29 mₑ along b, 920 at 18° from a and 1100 at 18° from the normal to the ab plane, with a harmonic mean of 6.84. Their density-of-states mass, with all bands and valleys, is 8.62 mₑ. At the edge's own wavevector, the next band of its spin lies 0.24 eV lower. Among the states within 0.1 eV of the edge, that vertical distance falls to about 0.17 eV.", "The gap of these bands, 1.60 eV, is well under HSE06's, 2.67, but HSE06 can overstate the gaps of such compounds, so either may be the nearer.", "The magnetic cell is twice as large as the crystal's primitive cell. That folds the bands, so the next band can be the same one, brought from another wavevector."], "on_the_method": {"known_error": "We have no test on magnets or on bands as narrow as its electrons' and holes', whose masses depend strongly on the functional and the U, and whose real carriers often hop as small polarons."}}, "run_times": {"this_property": ["r²SCAN+U single point with band energies, 5 runs (26 atoms, 150 k-points, spin-polarised): from 18 s (bands at 1 k-point) to 4.7 min (bands at 320 k-points) on 16 vCPUs, summing to 11 min.", "BoltzTraP2, band interpolation and Boltzmann transport (26 atoms, 12 bands, 311 irreducible k-points): 5 s on 4 vCPUs (Intel Xeon).", "Together these used 2.9 vCPU-hours."]}}